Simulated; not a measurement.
{"property": "hyperfine couplings of a paramagnetic defect, as ESR and ENDOR would see them", "host": "β-Ga₂O₃", "formula": "Ga2O3", "defect": "a vacancy of O", "symbol": "v_O", "charge": 1, "spin_S": "1/2", "lies_on": "site 1 of O's 3 kinds (3 Ga at a mean 1.91 Å in the crystal)", "method": "Every coupling is calculated by DFT, and not measured, in the plane-wave PAW program VASP 6.6.1 (a patched build), with the tensors as in Szász, Hornos, Marsman and Gali (Phys. Rev. B 88, 075202). Each is under its method's name: the screened hybrid HSE06; DD-PBE0, an unscreened hybrid with a share of 1/ε∞ = 0.265 of exact exchange (with ε∞ from r²SCAN in our DFT code); the meta-GGA r²SCAN; or the GGA PBEsol. With less exact exchange a trapped carrier tends to spread further. The cell has 170 sites, on r²SCAN's lattice from our DFT code, with the Γ point alone, a cutoff of 405 eV and the PAW files Ga_d_GW and O. The starting structure and the spin came from an earlier search over sites, shapes and spins, in r²SCAN and HSE06 in our DFT code. HSE06 relaxed it at that spin, aiming at forces under 0.05 eV/Å. Each method was then made self-consistent at that one structure and spin, from HSE06's orbitals. The contact term includes VASP's perturbative term for the core's polarisation at O, which VASP finds with a GGA's potential in every method. It leaves out the frozen core's polarisation at Ga. The calculation is scalar-relativistic, with no spin–orbit coupling, and so has no g shift and no orbital term. It has no vibrations either. Nuclear spins, moments and abundances are from EasySpin's table, after Stone (IAEA INDC(NDS)-0658 and 0650).", "lab_check": "For nuclei other than transition-metal guests' own, the method passed its check against 73 measured couplings of 45 centres: HSE06's median error in a coupling's size was 7%, with 65 within 30%. DD-PBE0's was 7%, r²SCAN's 10% and PBEsol's 19%. HSE06's median error in 16 measured quadrupole couplings' sizes was 8%, and 58 of 71 centres had the point group of their source's model. Signs weren't checked, and many of the measured values were read from abstracts or from others' tables. Another 8 measured centres have no finished calculation.", "known_error": "In tests in HSE06 on a few centres, the largest coupling of the atom with the most spin changed by up to 7% in a cell twice as large (5 centres, in SiC, AlN, Si₃N₄ and HfO₂), by up to 3% with a higher cutoff and finer grids (9 centres), and by under 1% when relaxed further (10). In the first two of those tests, weaker couplings changed by up to 11% and 6%. All of those were at the Γ point. For five more centres in smaller cells of InGaZnO₄, In₂O₃ and ZnO, three of them at a mean-value point, the higher cutoff and finer grids changed none by over 4%. In narrower gaps the spin reaches further, and the errors are larger: for Se⁺ in Si, in PBEsol, 512 sites on a mesh changed the nearest Si's coupling by about 20%, and a weaker one by over a factor of two. Each PAW file was tested on a few small radicals or free ions, against all-electron X2C in PySCF in the same functional, with the coupling's operator by our own code. Each isotope below has VASP's error in a for the worst test with s-like spin, and for the worst with pure p or d spin, whose a comes from polarisation alone, where there was such a test. Those errors are percentages of the all-electron HSE06 value, and a positive one lies on the side away from zero. With p or d spin, much of r²SCAN's and PBEsol's difference from HSE06 in a is this error in the core's treatment, so b and the atoms' spins compare the functionals more fairly. The field gradients weren't tested in that way. Quadrupole couplings of B, Zn, Ga, Ge and In may be somewhat off. Searching 61 defects again, with three times the random moves, found a lower state at 7 of their 183 stable charges (4%).", "definitions": "Couplings are for H = S·A·I, with the state's whole spin S, and include the sign of the isotope's magnetic moment. The isotropic part a is the contact term. The axial part b is half of the dipolar principal value of largest size, so an axial tensor has a + 2b along its axis and a − b across it. At g = 2, 28.0 MHz splits a line by 1 mT. Vzz is the electric field gradient's principal value of largest size, and η is |Vxx − Vyy|/|Vzz|. In the methods other than HSE06, b and Vzz are from the principal values whose axes lie nearest to HSE06's. An atom's spin is the net spin, in electrons, of all the space that is nearer to it than to any other atom, so a vacancy's is shared among its neighbours. The parts by angular momentum are those within its PAW sphere, which misses much of a diffuse orbital and can take in some of a neighbour's. Places are in Å from the defect's middle. They and the axes are in the Cartesian frame of the primitive cell below. A small v is a vacancy.", "notes": ["In the search this charge was never the lowest, at any Fermi level in the gap, so it would be seen only out of equilibrium, as after light or irradiation."], "structure_in_HSE06": {"in_words": "A 3-fold site of O is empty.", "atoms_as_element_x_y_z_spin": ["Ga -0.43 0.00 -1.77 0.45", "Ga -0.41 -1.67 1.31 0.07", "Ga -0.41 1.67 1.31 0.07", "O -0.55 0.00 2.46 0.02"]}, "spin_on_all_atoms_by_element": {"HSE06": {"Ga": 0.64, "O": 0.36}, "DD-PBE0": {"Ga": 0.64, "O": 0.36}, "r²SCAN": {"Ga": 0.62, "O": 0.38}, "PBEsol": {"Ga": 0.59, "O": 0.41}}, "isotopes": {"⁶⁹Ga": {"I": "3/2", "γ/2π_MHz/T": 10.248, "Q_barn": 0.171, "natural_abundance_percent": 60.108, "tests_on_radicals": {"with s-like spin": {"all_electron_a_in_HSE06_MHz": 1783, "VASP's_error_percent": {"HSE06": -1, "r²SCAN": -3, "PBEsol": 0}}, "with pure p spin": {"all_electron_a_in_HSE06_MHz": -310, "VASP's_error_percent": {"HSE06": 22, "r²SCAN": 31, "PBEsol": 5}}, "VASP's_error_in_b_in_HSE06_percent": -2}}, "¹⁷O": {"I": "5/2", "γ/2π_MHz/T": -5.774, "Q_barn": -0.0256, "natural_abundance_percent": 0.038, "tests_on_radicals": {"with s-like spin": {"all_electron_a_in_HSE06_MHz": -275, "VASP's_error_percent": {"HSE06": 3, "r²SCAN": 15, "PBEsol": 6}}, "with pure p spin": {"all_electron_a_in_HSE06_MHz": -58.8, "VASP's_error_percent": {"HSE06": 5, "r²SCAN": 69, "PBEsol": 19}}, "VASP's_error_in_b_in_HSE06_percent": 2}}}, "about_the_shells": "No symmetry was imposed on the runs. The approximate point group has those of the crystal's operations that keep the nearby atoms within 0.07 Å (0.2 Å in a flexible network, if its bonds match), and the main spins and their couplings within 15%, in HSE06 or on a mesh if one was run. Spins and tensors are averaged over it, since the supercell and its k-point often have less symmetry than the defect. Where they split like nuclei by more than that, the group found is too low. A shell is the nuclei of one element that lie about as far from the defect's middle and whose principal values match within about 5% of the largest, by symmetry or by chance. Its values are their mean, and its place, neighbours and axis are those of one of them. Only the defect's own atoms, those with the most spin and the most strongly coupled are given, and none that lies nearly as close to the defect's image in the next cell. The values are for one frozen structure, whose spin can be gathered on fewer atoms than ESR finds. A real centre that hops or tunnels between like distortions shows their average, and one on another of the host's sites may differ.", "approximate_point_group": "Cs", "shells": [{"nucleus": "⁶⁹Ga", "count": 1, "role": "the one with the most spin in HSE06", "place_Å": "-0.43 0.00 -1.77", "neighbours": "3 O at 1.84 to 1.87 Å", "spin_on_each_atom": {"HSE06": 0.449, "DD-PBE0": 0.452, "r²SCAN": 0.431, "PBEsol": 0.358}, "spin_in_its_sphere_in_HSE06": {"s": 0.111, "p": 0.115, "d": 0.007}, "isotropic_a_MHz": {"HSE06": 2120, "DD-PBE0": 2133, "r²SCAN": 2123, "PBEsol": 1800}, "axial_b_MHz": {"HSE06": 74.1, "DD-PBE0": 74.9, "r²SCAN": 71.8, "PBEsol": 58.3}, "principal_values_in_HSE06_MHz": [2268, 2046, 2046], "axis_of_b_in_HSE06": "0.39 0.00 0.92", "quadrupole_coupling_eQVzz/h_MHz": {"HSE06": 24.0, "DD-PBE0": 23.7, "r²SCAN": 23.5, "PBEsol": 31.1}, "η_in_HSE06": 0.38}, {"nucleus": "⁶⁹Ga", "count": 2, "place_Å": "-0.41 -1.67 1.31", "from_the_nearest_atom_with_the_most_spin_Å": 3.49, "neighbours": "5 O at 1.90 to 2.03 Å", "spin_on_each_atom": {"HSE06": 0.07, "DD-PBE0": 0.07, "r²SCAN": 0.064, "PBEsol": 0.062}, "spin_in_its_sphere_in_HSE06": {"s": 0.005, "p": 0.007, "d": 0.005}, "isotropic_a_MHz": {"HSE06": 89.3, "DD-PBE0": 85.6, "r²SCAN": 103, "PBEsol": 133}, "axial_b_MHz": {"HSE06": 7.46, "DD-PBE0": 7.48, "r²SCAN": 7.08, "PBEsol": 6.61}, "principal_values_in_HSE06_MHz": [104, 82.0, 81.7], "axis_of_b_in_HSE06": "0.16 0.71 -0.68", "quadrupole_coupling_eQVzz/h_MHz": {"HSE06": 28.6, "DD-PBE0": 28.7, "r²SCAN": 27.7, "PBEsol": 27.6}, "η_in_HSE06": 0.37}, {"nucleus": "¹⁷O", "count": 2, "place_Å": "-1.45 -1.51 -2.05", "from_the_nearest_atom_with_the_most_spin_Å": 1.84, "neighbours": "3 Ga at 1.84 to 1.95 Å", "spin_on_each_atom": {"HSE06": 0.06, "DD-PBE0": 0.06, "r²SCAN": 0.06, "PBEsol": 0.057}, "spin_in_its_sphere_in_HSE06": {"s": 0.005, "p": 0.046}, "isotropic_a_MHz": {"HSE06": -46.4, "DD-PBE0": -46.6, "r²SCAN": -47.3, "PBEsol": -42.0}, "core's_part_of_a_in_HSE06_MHz": 7.25, "axial_b_MHz": {"HSE06": -9.81, "DD-PBE0": -9.91, "r²SCAN": -9.98, "PBEsol": -8.76}, "principal_values_in_HSE06_MHz": [-66.0, -36.9, -36.3], "axis_of_b_in_HSE06": "0.51 0.52 0.68", "quadrupole_coupling_eQVzz/h_MHz": {"HSE06": 6.72, "DD-PBE0": 6.7, "r²SCAN": 6.56, "PBEsol": 6.62}, "η_in_HSE06": 0.15}, {"nucleus": "¹⁷O", "count": 1, "place_Å": "0.87 0.00 -3.10", "from_the_nearest_atom_with_the_most_spin_Å": 1.87, "neighbours": "4 Ga at 1.87 to 2.07 Å", "spin_on_each_atom": {"HSE06": 0.036, "DD-PBE0": 0.037, "r²SCAN": 0.036, "PBEsol": 0.035}, "spin_in_its_sphere_in_HSE06": {"s": 0.004, "p": 0.028}, "isotropic_a_MHz": {"HSE06": -31.2, "DD-PBE0": -31.2, "r²SCAN": -32.3, "PBEsol": -31.7}, "core's_part_of_a_in_HSE06_MHz": 4.39, "axial_b_MHz": {"HSE06": -6.05, "DD-PBE0": -6.12, "r²SCAN": -6.04, "PBEsol": -5.4}, "principal_values_in_HSE06_MHz": [-43.3, -25.3, -25.0], "axis_of_b_in_HSE06": "-0.34 0.00 0.94", "quadrupole_coupling_eQVzz/h_MHz": {"HSE06": -2.63, "DD-PBE0": -2.61, "r²SCAN": -2.58, "PBEsol": -2.82}, "η_in_HSE06": 0.05}, {"nucleus": "¹⁷O", "count": 1, "place_Å": "-0.55 0.00 2.46", "from_the_nearest_atom_with_the_most_spin_Å": 4.23, "neighbours": "4 Ga at 1.92 to 2.09 Å", "spin_on_each_atom": {"HSE06": 0.019, "DD-PBE0": 0.019, "r²SCAN": 0.019, "PBEsol": 0.018}, "spin_in_its_sphere_in_HSE06": {"s": 0.003, "p": 0.01}, "isotropic_a_MHz": {"HSE06": -24.1, "DD-PBE0": -23.8, "r²SCAN": -25.2, "PBEsol": -30.2}, "core's_part_of_a_in_HSE06_MHz": 1.34, "axial_b_MHz": {"HSE06": -2.46, "DD-PBE0": -2.51, "r²SCAN": -2.52, "PBEsol": -1.96}, "principal_values_in_HSE06_MHz": [-29.0, -21.9, -21.5], "axis_of_b_in_HSE06": "0.03 0.00 1.00", "quadrupole_coupling_eQVzz/h_MHz": {"HSE06": -2.61, "DD-PBE0": -2.61, "r²SCAN": -2.59, "PBEsol": -2.54}, "η_in_HSE06": 0.82}, {"nucleus": "¹⁷O", "count": 2, "place_Å": "-2.23 -1.51 0.79", "from_the_nearest_atom_with_the_most_spin_Å": 3.47, "neighbours": "3 Ga at 1.85 to 1.90 Å", "spin_on_each_atom": {"HSE06": 0.019, "DD-PBE0": 0.019, "r²SCAN": 0.019, "PBEsol": 0.017}, "spin_in_its_sphere_in_HSE06": {"s": 0.002, "p": 0.009}, "isotropic_a_MHz": {"HSE06": -17.3, "DD-PBE0": -17.1, "r²SCAN": -17.7, "PBEsol": -20.0}, "core's_part_of_a_in_HSE06_MHz": 1.25, "axial_b_MHz": {"HSE06": -2.13, "DD-PBE0": -2.17, "r²SCAN": -2.29, "PBEsol": -1.72}, "principal_values_in_HSE06_MHz": [-21.6, -15.2, -15.1], "axis_of_b_in_HSE06": "0.79 0.44 -0.42", "quadrupole_coupling_eQVzz/h_MHz": {"HSE06": 7.02, "DD-PBE0": 7.01, "r²SCAN": 6.88, "PBEsol": 6.93}, "η_in_HSE06": 0.2}, {"nucleus": "¹⁷O", "count": 2, "place_Å": "2.38 -1.51 -1.23", "from_the_nearest_atom_with_the_most_spin_Å": 3.23, "neighbours": "3 Ga at 1.83 to 1.96 Å", "spin_on_each_atom": {"HSE06": 0.022, "DD-PBE0": 0.022, "r²SCAN": 0.022, "PBEsol": 0.021}, "spin_in_its_sphere_in_HSE06": {"s": 0.001, "p": 0.008}, "isotropic_a_MHz": {"HSE06": -12.4, "DD-PBE0": -12.3, "r²SCAN": -14.0, "PBEsol": -15.2}, "core's_part_of_a_in_HSE06_MHz": 1.19, "axial_b_MHz": {"HSE06": -1.87, "DD-PBE0": -1.9, "r²SCAN": -2.19, "PBEsol": -1.64}, "principal_values_in_HSE06_MHz": [-16.1, -10.6, -10.5], "axis_of_b_in_HSE06": "0.89 -0.36 -0.27", "quadrupole_coupling_eQVzz/h_MHz": {"HSE06": 4.83, "DD-PBE0": 4.82, "r²SCAN": 4.65, "PBEsol": 4.65}, "η_in_HSE06": 0.45}, {"nucleus": "¹⁷O", "count": 2, "place_Å": "-0.02 -3.05 0.02", "from_the_nearest_atom_with_the_most_spin_Å": 3.55, "neighbours": "3 Ga at 1.84 to 1.96 Å", "spin_on_each_atom": {"HSE06": 0.015, "DD-PBE0": 0.015, "r²SCAN": 0.014, "PBEsol": 0.014}, "spin_in_its_sphere_in_HSE06": {"s": 0.001, "p": 0.008}, "isotropic_a_MHz": {"HSE06": -11.3, "DD-PBE0": -11.1, "r²SCAN": -11.7, "PBEsol": -14.0}, "core's_part_of_a_in_HSE06_MHz": 1.17, "axial_b_MHz": {"HSE06": -1.9, "DD-PBE0": -1.93, "r²SCAN": -2.02, "PBEsol": -1.59}, "principal_values_in_HSE06_MHz": [-15.1, -9.44, -9.35], "axis_of_b_in_HSE06": "-0.04 1.00 -0.01", "quadrupole_coupling_eQVzz/h_MHz": {"HSE06": 5.73, "DD-PBE0": 5.71, "r²SCAN": 5.59, "PBEsol": 5.67}, "η_in_HSE06": 0.32}], "agreement_between_methods": {"about": "Each is against HSE06. The overlap is 1 − Σ|s − s′|/Σ(|s| + |s′|) over all atoms, and is 1 where their spins are the same. The counts and the mean are over the shells above that have a principal value of 5 MHz or more in HSE06, and the mean is of the changes' sizes, in the principal value whose axis lies nearest to that of HSE06's largest. DD-PBE0 has nearly HSE06's share of exact exchange in this host, so their agreement is little test.", "DD-PBE0": {"overlap_of_the_atoms'_spins": 1.0, "shells_with_the_same_sign_of_a": "8 of 8", "same_strongest_shell": true, "mean_change_in_the_largest_principal_value_percent": 1}, "r²SCAN": {"overlap_of_the_atoms'_spins": 0.97, "shells_with_the_same_sign_of_a": "8 of 8", "same_strongest_shell": true, "mean_change_in_the_largest_principal_value_percent": 5}, "PBEsol": {"overlap_of_the_atoms'_spins": 0.88, "shells_with_the_same_sign_of_a": "8 of 8", "same_strongest_shell": true, "mean_change_in_the_largest_principal_value_percent": 15}}, "host_crystal": {"space_group": "C2/m", "primitive_cell_Å": ["0.0000 3.0398 0.0000", "-1.3888 0.0000 5.6410", "6.1283 -1.5199 0.0022"], "supercell_matrix": [[-2, -2, -1], [-4, 1, 0], [1, -1, -2]], "nearest_image_Å": 12.6}, "run_times": ["a rough start in PBEsol or PBEsol+U, an HSE06 relaxation, and the couplings in HSE06 and then in the three other methods, in VASP (169 atoms): 8,477 s on 32 vCPUs (AMD EPYC)."]}